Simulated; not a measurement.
{"formula": "SrIn2As2", "space_group": "P6_3/mmc", "property": "the elastic constants, and the bulk, shear and Young's moduli", "method": {"name": "small strains, starting from the crystal as relaxed in r²SCAN", "program": "VASP 6.6.1", "run_in": "r²SCAN", "as_run": ["VASP strained the relaxed crystal, in r²SCAN."], "in_general": "The cell is strained slightly along each independent direction, its atoms are relaxed, and the elastic constants are read from the stresses, in the ground state's own method and magnetic order. The moduli are Hill's means for a dense polycrystal at 0 K. They say how a perfect crystal gives at first, and nothing of when it yields or breaks. Our DFT code, VASP or ABINIT gives the forces and stresses, and our own scripts fit the constants to them. Outside our DFT code they also relax the atoms, and they correct VASP's stress for its cutoff."}, "notes": ["VASP strained the relaxed crystal, in r²SCAN."], "caution": "Some of these results are doubtful; see the notes after them.", "structure": {"cell": {"a": 4.252, "c": 18.207}, "sites": [["Sr", "2a", 0, 0, 0], ["In", "4f", "1/3", "2/3", 0.1732], ["As", "4f", "1/3", "2/3", 0.6089]], "relaxed_in": "r²SCAN", "starting_structure": "a calculated one from the Materials Project"}, "values": {"bulk_modulus_in_GPa": 52, "shear_modulus_in_GPa": 33, "Young's_modulus_in_GPa": 81}, "notes_on_the_results": {"notes": ["Elastic constants in GPa (atoms relaxed under strains of about 2%, x along a and y in the plane of a and b): C₁₁ = 96.0, C₁₂ = 27.0, C₁₃ = 31.2, C₃₃ = 99.6, C₄₄ = 30.8.", "A polycrystal, by Hill's mean: bulk modulus 52.2 GPa, shear modulus 32.6 GPa, Young's modulus 81.0 GPa, Poisson's ratio 0.24.", "A strain moves atoms by up to 0.07 Å, so a constant may depend on the strain's size."]}, "run_times": {"this_calculation": ["The learned potential PET-OMat, finite-difference Hessian to precondition DFT's relaxation, 5 runs (10 atoms): 7 to 10 s each on 4 vCPUs (Intel Xeon), summing to 43 s.", "VASP, r²SCAN relaxation in a fixed cell for the elastic constants, 3 runs (10 atoms, 784 k-points): from 16 min (2 steps) to 23 min (3 steps) on 16 vCPUs (AMD EPYC), summing to 59 min.", "VASP, r²SCAN relaxation in a fixed cell for the elastic constants, 2 runs (10 atoms, 784 k-points, 3 steps): 37 to 44 min each on 32 vCPUs (Intel Xeon).", "VASP, r²SCAN single point for the elastic constants (10 atoms, 784 k-points): 7.1 min on 16 vCPUs (AMD EPYC).", "Together these used 60 vCPU-hours."]}}